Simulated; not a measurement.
{"molecule": "SiH(OMe)", "what": "The cross section and rate for the ionisation of hydrido(methoxo)silicon by electrons, with its polarisability, in the gas", "formula": "CH4OSi", "ligands": {"OMe": "methoxo"}, "about": "Each species is calculated as one molecule in vacuum, in its lowest form found. Molecules are chosen to fill series, and some have never been made.", "series": ["The ions of MH(OMe), in the gas", "The ions of Si(OMe)X, in the gas", "The ions of SiHX, in the gas", "The ions of SiHₙ(OMe), in the gas", "The ions of SiH₂₋ₙ(OMe)ₙ, in the gas", "The ions of SiH(OMe)ₙ, in the gas"], "method": {"structure": "The lowest form found of the neutral, a singlet, from starts that the learned potential OrbMol-v2 proposed. It was relaxed in ωB97X-D3(BJ), in PySCF.", "cross_section": "The binary-encounter-Bethe (BEB) model of Kim and Rudd (Phys. Rev. A 50, 3954), a formula with no fitted constant, on the binding and kinetic energies of Hartree–Fock orbitals from PySCF 2.15.1. Those are in def2-TZVP. The level with the largest share (96%) of the orbital that ωB97X-D3(BJ)'s ion lacks is moved to ωB97M-V's vertical ionisation energy, as is any that lies above that, and the others keep Hartree–Fock's energies, which are often too deep. The rates depend strongly on those levels, so they're rougher than the peak. It's the total over all the ions that a collision gives, but leaves out excitation followed by autoionisation. Orbitals of like energies are listed together. Atoms beyond Ne have that basis uncontracted, and SBKJC core potentials, after Huo and Kim (Chem. Phys. Lett. 319, 576). Ionisation from those cores is left out.", "on_G₀W₀'s_levels": "The same sum, on ωB97X-D3(BJ)'s orbitals in that basis, with their binding energies from PySCF's G₀W₀ (density-fitted, by analytic continuation), and with no level moved. Each estimates a band of the photoelectron spectrum, without spin–orbit coupling, though beyond about 20 eV a real band often breaks up into satellites. Levels that DFT puts deeper than 40 eV only keep DFT's energies, and are marked so. A level's make-up is Löwdin's, in the free atoms' orbitals.", "dipole_and_polarisability": "ωB97M-V without its VV10 term, in PySCF, with all electrons in x2c-TZVPPall and diffuse functions. The polarisability is the electronic part alone, from the dipole in small static fields."}, "checks_against_measurements": ["On 13 measured peak cross sections of main-group molecules (etchants, CO2 and halides of Si, Ga, Ge and Sn), BEB on Hartree–Fock's levels is off by a mean of 1.54 Å² (20.6%), and it misses the limits that were set beforehand (20% in values, 50% in their differences, and 85% of those with the right sign). Its mean signed error is -9.8%, and its largest is 3.71 Å². Its differences between related molecules are 38% off, and 10 of the 11 that are clearly not zero have the right sign. On those 13, BEB on G₀W₀'s levels is off by 22.7%, and misses the limits too. On 7 more (alcohols, oxides of nitrogen and C2H2), which are too few to judge, the two are off by 12.5% and 20.6%, or 16.1% and 19.5% with a rough value for SiMe4.", "The rates, and the cross sections away from the peak, aren't checked.", "On 240 measured photoelectron bands up to 20 eV, of 50 small closed-shell molecules with no metal (matched in order), G₀W₀ is off by a mean of 0.24 eV (1.6%) and at most 1.0 eV, which passes the limit of 3% that was set beforehand. On 58 measured first bands of closed shells, many with heavy atoms, G₀W₀ is off by a mean of 0.15 eV (1.3%) and at most 0.5 eV, which passes the limit of 3% that was set beforehand. Radicals' aren't checked.", "On 16 measured polarisabilities (of hydrides, halides, three metallocenes and OsO4), ωB97M-V is off by a mean of 0.31 Å³ (3.6%), which passes the limit of 6% that was set beforehand, as do its trends. It had no case like this one, so this counts as unchecked."], "vertical_ionisation_energy_eV": {"ωB97M-V": 8.98, "PBE0-D3(BJ)": 8.85, "r²SCAN-D4": 8.73, "B2GP-PLYP-D3(BJ)": 8.86, "CCSD(T)": 9.02}, "Hartree–Fock_orbitals_[binding_eV,kinetic_eV,electrons]": [[8.9, 14.9, 2, "moved to the ionisation energy"], [13.0, 47.1, 4], [15.1, 22.0, 2], [17.2, 41.1, 2], [17.3, 34.8, 2], [19.4, 36.4, 2], [25.6, 41.3, 2], [37.0, 69.4, 2], [307.0, 436.0, 2], [559.7, 794.4, 2]], "BEB_cross_section_Å²": {"10 eV": 0.263, "12 eV": 0.773, "15 eV": 1.63, "20 eV": 3.3, "30 eV": 5.77, "50 eV": 7.65, "70 eV": 7.98, "100 eV": 7.68, "200 eV": 6.03, "500 eV": 3.51, "1000 eV": 2.12}, "its_peak": {"eV": 70, "Å²": 7.98}, "BEB_rate_coefficient_for_Maxwellian_electrons_m³_per_s": {"kT = 2 eV": {"value": 3.7e-16, "with_the_methods'_highest_and_lowest_ionisation_energies": [3.6e-16, 4.3e-16]}, "kT = 3 eV": {"value": 2.4e-15, "with_the_methods'_highest_and_lowest_ionisation_energies": [2.3e-15, 2.7e-15]}, "kT = 5 eV": {"value": 1.3e-14, "with_the_methods'_highest_and_lowest_ionisation_energies": [1.3e-14, 1.4e-14]}, "kT = 10 eV": {"value": 6e-14, "with_the_methods'_highest_and_lowest_ionisation_energies": [6e-14, 6.3e-14]}}, "on_G₀W₀'s_levels": {"G₀W₀_levels_[binding_eV,kinetic_eV,electrons,make-up]": [[9.1, 16.4, 2, "49% Si 3p, 26% Si 3s"], [11.9, 49.9, 4, "62% O 2p"], [14.4, 23.0, 2, "37% H 1s, 23% Si 3s"], [16.0, 39.1, 2, "36% O 2p, 36% C 2p"], [16.1, 33.7, 2, "46% C 2p, 27% O 2p"], [17.9, 35.5, 2, "37% O 2p, 20% Si 3s"], [23.0, 42.8, 2, "37% C 2s, 29% H 1s"], [31.5, 69.7, 2, "66% O 2s"], [281.0, 435.6, 2, "99% C 1s", "DFT's"], [523.4, 793.8, 2, "100% O 1s", "DFT's"]], "BEB_cross_section_Å²": {"10 eV": 0.211, "12 eV": 0.698, "15 eV": 1.73, "20 eV": 3.65, "30 eV": 6.33, "50 eV": 8.33, "70 eV": 8.67, "100 eV": 8.33, "200 eV": 6.51, "500 eV": 3.78, "1000 eV": 2.28}, "its_peak": {"eV": 70, "Å²": 8.67}, "BEB_rate_coefficient_for_Maxwellian_electrons_m³_per_s": {"kT = 2 eV": 3.6e-16, "kT = 3 eV": 2.4e-15, "kT = 5 eV": 1.4e-14, "kT = 10 eV": 6.6e-14}, "agreement": "Its first level, at 9.11 eV, is 1% above ωB97M-V's vertical ionisation energy. Its peak is 9% above that on Hartree–Fock's levels, and its rate at kT = 3 eV is 3% above theirs."}, "in_ωB97M-V": {"dipole_moment_D": 1.52, "mean_polarisability_Å³": 7.43}, "atoms_in_ωB97X-D3(BJ)_Å": "Si 0.000 0.000 0.000; H 1.276 -0.134 -0.861; C 2.103 -0.174 1.799; O 0.730 -0.047 1.467; H 2.242 -1.073 2.403; H 2.410 0.696 2.384; H 2.716 -0.242 0.894", "run_times": ["ωB97X-D3(BJ) relaxations of a neutral species, with its vibrations, and its single points in four functionals and with spin–orbit coupling, and its ions at that structure, its Hartree–Fock orbitals and its dipole in small fields, in PySCF (7 atoms): 235 s on 4 vCPUs (AMD EPYC).", "ωB97X-D3(BJ) single points of a neutral and its cation, with the neutral's Hartree–Fock orbitals and G0W0 levels, in PySCF (7 atoms): 13 s on 4 vCPUs (AMD EPYC)."]}